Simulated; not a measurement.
{"title": "On fluorinated wurtzite ZnO(10-10), with 11.9 F per nm², one Zn atom takes 2 CO", "sort": "ligand addition", "process": "A model of a step in thermal atomic layer etching. Materials and reagents are varied systematically, so this pair needn't be a known or workable etch.", "surface": "fluorinated wurtzite ZnO(10-10), with 11.9 F per nm². The reacting atom is one of the top Zn atoms, chosen for its bonds to F. It starts with 4 F and 1 O as neighbours, of which no F is terminal.", "notation": "Each energy is that of its equation's right side less the left, so it's negative where energy is released. What isn't in square brackets is a gas.", "series": [{"series": "On fluorides and fluorinated surfaces, a metal atom takes 2 CO", "what_changes": "the surface", "here": "fluorinated wurtzite ZnO(10-10), with 11.9 F per nm²"}, {"series": "On fluorinated wurtzite ZnO(10-10), with 11.9 F per nm², one Zn atom takes 2 of a neutral base", "what_changes": "the ligand", "here": "CO"}, {"series": "On fluorinated wurtzite ZnO(10-10), with 11.9 F per nm², one Zn atom takes one CO after another", "what_changes": "their number", "here": 2}], "method": {"slab": "The slab was cut from the bulk crystal, with 4 bilayers, of which the lowest 2 are held. Some of the top layer's O were each exchanged for two F, at places that were sought with the learned potential PET-MAD and ranked in r²SCAN+rVV10. That layer is an oxyfluoride, with about a quarter of the F below the surface. Its back has the same ending, which is held too. For this record DFT relaxed all but the 72 held atoms of the slab's 144 (Zn₆₄O₄₈F₃₂), in a periodic cell of 12.23 by 12.23 Å at 116° (1.34 nm²) that is 32.5 Å high.", "dft": "Plane-wave PAW DFT in our DFT code, with a cutoff of 570 eV (around which the plane waves fade out), the Γ point alone, Gaussian smearing of 0.02 eV and a dipole correction. Each gas is one molecule in a box, at the same cutoff. Structures were converged on r²SCAN+rVV10's own forces, to 0.03 eV/Å unless a doubt says otherwise, by our optimiser, in which a learned potential only chooses the next point. Each energy is then a single point with a search for lower electronic states, magnetic ones included. The values in HSE06-D3(BJ), rev-vdW-DF2, RPBE and ωB97M-V are such single points on r²SCAN+rVV10's structures, and not those methods' own minima or saddles. RPBE has no dispersion term, so can put a state that dispersion binds, as it does a large adsorbed molecule, far too high.", "search": "Each changed surface was searched with the potential PET-MAD-S 1.6, learned from r²SCAN without spin, with D3(BJ) added, in 144 to 624 relaxations from random starts, short hot dynamics, ligands placed anew and hops of anions. Only forms in which every ligand is whole and bonded to the reacting atom, and no other metal atom has moved by over 1.6 Å, were counted. Those counts include a deeper search, from new starts and with more moves of anions, for the surface with 2 CO on its Zn atom and the surface without its Zn atom and 2 F. The vacancy was also searched without the limit on moves, which gained 0.1 eV at most. More starts were then made from these states' forms and their relatives' (with other ligands, or more or fewer, on this slab or a like one), and most were first relaxed and ranked with a second learned potential. Such a start led DFT to the given form of [the surface with 1 CO on its Zn atom]. This record's counts and times leave out that ranking, and the starts that weren't kept. Molecules' shapes and spins were searched with the learned potential OrbMol-v2. DFT relaxed the lowest one or few of each, and its own lowest is given. A lower form may exist."}, "known_errors": ["This sort of step hasn't been checked against measurements on surfaces.", "A search with twice the effort and another seed led DFT to a form of one of the changed surfaces over 0.1 eV lower in 11 of 46 repeated cases (by up to 1.33 eV). Those repeats were made without any deeper search. On halides, slabs with 1.5 to 2.1 times the atoms changed 12 cases' energies by 0.076 eV on average (2.1% of their mean size), and by at most 0.22. VASP, on the same structures and where it found the same total moments, changed 26 cases' energies by 0.035 eV on average (1.3% of their mean size), and by at most 0.18. A finer k-mesh changed 24 cases' energies by 0.007 eV on average (0.2% of their mean size), and by at most 0.08.", "With two or more ligands on the atom, one search alone can miss a far lower form. ", "Molecules and crystals passed our check of the changes between like cases, against measured or tabulated enthalpies, which include the vibrations that these energies lack. r²SCAN+rVV10's mean errors, with their shares of the enthalpies' mean size, were 0.17 eV (5%) for 19 sublimations of halides, 0.10 eV (9%) for 13 gaseous dimers and adducts, 0.31 eV (33%) for 9 gas reactions that each exchange two to four F for Cl (half of it from InF₃ alone) and 0.33 eV (35%) for 4 reactions that form gaseous acetylacetonates. In the first two groups its values mostly lie above the enthalpies. On r²SCAN+rVV10's structures the four shares were 4, 8, 50 and 52% in HSE06-D3(BJ); 11, 10, 39 and 46% in rev-vdW-DF2; 43, 42, 41 and 53% in RPBE; 4, 5, 35 and 24% in ωB97M-V.", "Energies are electronic ones, extrapolated to no smearing, with no zero-point, thermal or entropy terms and no spin–orbit coupling. They hold for this slab and coverage, and the slab's size wasn't varied for this case.", "These are differences between minima. No barrier was calculated, nor any decomposition of the ligands, and each gas is the one written molecule, though some would condense or form larger ones."], "values": [{"quantity": "energy to take up the last ligand", "definition": "[the surface with 1 CO on its Zn atom] + CO → [the surface with 2 CO on its Zn atom]", "eV": {"r²SCAN+rVV10": -0.45, "HSE06-D3(BJ)": -0.02, "rev-vdW-DF2": -0.01, "RPBE": 1.04, "ωB97M-V": -0.21}, "agreement": "The 4 methods with dispersion agree on the sign, and span 0.44 eV, or 98% of r²SCAN+rVV10's value. RPBE, without dispersion, has the opposite sign to r²SCAN+rVV10."}, {"quantity": "energy for the atom to leave with its ligands", "definition": "[the surface with 2 CO on its Zn atom] → [the surface without its Zn atom and 2 F] + ZnF₂(CO)₂", "eV": {"r²SCAN+rVV10": 3.22, "HSE06-D3(BJ)": 2.75, "rev-vdW-DF2": 2.4, "RPBE": 0.72, "ωB97M-V": 3.09}, "agreement": "The 4 methods with dispersion agree on the sign, and span 0.82 eV, or 25% of r²SCAN+rVV10's value. RPBE, without dispersion, has the same sign as r²SCAN+rVV10."}, {"quantity": "energy for the atom to leave as its plain halide", "definition": "[the starting surface] → [the surface without its Zn atom and 2 F] + ZnF₂", "eV": {"r²SCAN+rVV10": 2.76, "HSE06-D3(BJ)": 2.6, "rev-vdW-DF2": 2.21, "RPBE": 1.41, "ωB97M-V": 2.68}, "agreement": "The 4 methods with dispersion agree on the sign, and span 0.55 eV, or 20% of r²SCAN+rVV10's value. RPBE, without dispersion, has the same sign as r²SCAN+rVV10."}, {"quantity": "energy of the whole removal from this site", "definition": "[the starting surface] + 2 CO → [the surface without its Zn atom and 2 F] + ZnF₂(CO)₂", "eV": {"r²SCAN+rVV10": 2.18, "HSE06-D3(BJ)": 2.16, "rev-vdW-DF2": 1.83, "RPBE": 1.28, "ωB97M-V": 2.32}, "agreement": "The 4 methods with dispersion agree on the sign, and span 0.49 eV, or 22% of r²SCAN+rVV10's value. RPBE, without dispersion, has the same sign as r²SCAN+rVV10."}], "notes": ["With 1 CO, 1 of the surface's own O has changed site. That state's energy includes this, on which the methods can differ much.", "In the search for the surface with 2 CO on its Zn atom, the learned potential met a form 0.32 eV below its own lowest, in which a ligand was no longer bonded to the reacting atom, and which DFT didn't calculate. That form was passed over, so the state may be metastable.", "With 2 CO, 1 of the surface's own O has changed site. That state's energy includes this, on which the methods can differ much.", "With 2 CO, the Zn atom has moved 4.6 Å from its site, and is already partly removed.", "Around the vacancy, 1 of the surface's own O has changed site. That state's energy includes this, on which the methods can differ much."], "states": {"about": "All of these are r²SCAN+rVV10's, unless a key names another method. An atom's number is its place in the cell, and a bonded neighbour is any atom within about 1.3 times the sum of the covalent radii. A slab's gap and edges are those of the whole thin slab at its k-points, surface states and underside included, so they aren't the material's own. Where a molecule has no bound empty level, its LUMO is a state of its box. The dipole is the whole cell's, and is positive where its positive end is on top. Numbers differ from state to state. Positions are those of the reacting atom, its ligands and their bonded neighbours, or of the atoms around a vacancy, with the vacuum along +z.", "each": [{"state": "the starting surface", "formula": "Zn₆₄O₄₈F₃₂", "bonded_neighbours_Å": {"Zn131": "F139 1.92, F144 1.94, F122 2.08, F107 2.23, O117 2.01"}, "bonds_that_tie_it_to_the_surface_Å": {"Zn131": [1.92, 1.94, 2.01, 2.08, 2.23]}, "bader_charges_e": {"Zn131": 1.46}, "gap_eV": {"r²SCAN+rVV10": 1.79, "HSE06-D3(BJ)": 3.08}, "band_edges_from_the_vacuum_eV": {"r²SCAN+rVV10": {"highest_filled": -7.93, "lowest_empty": -6.14}, "HSE06-D3(BJ)": {"highest_filled": -8.88, "lowest_empty": -5.8}}, "dipole_e_Å": -0.04, "positions_Å": "F107 -1.09 4.79 15.83; O117 0.61 7.13 16.27; F122 1.87 4.48 16.88; Zn131 0.19 5.58 17.47; F139 -0.90 4.21 18.26; F144 0.99 6.71 18.82"}, {"state": "the surface with 1 CO on its Zn atom", "formula": "Zn₆₄CO₄₉F₃₂", "other_starts_relaxed_by_dft_lie_higher_by_eV": [0.24, 0.24, 0.54, 0.62], "bonded_neighbours_Å": {"Zn131": "F139 1.90, F144 1.94, O117 1.94, C145 2.11"}, "bonds_that_tie_it_to_the_surface_Å": {"Zn131": [1.9, 1.94, 1.94]}, "ligands'_bonds_to_metal_atoms_Å": ["CO: C145–Zn131 2.11"], "rise_from_its_starting_place_Å": 1.0, "bader_charges_e": {"Zn131": 1.4, "C145": 1.22, "sum over the ligands": 0.1}, "gap_eV": {"r²SCAN+rVV10": 1.72, "HSE06-D3(BJ)": 3.0}, "dipole_e_Å": 0.58}, {"state": "the surface with 2 CO on its Zn atom", "formula": "Zn₆₄C₂O₅₀F₃₂", "other_starts_relaxed_by_dft_lie_higher_by_eV": [0.04, 0.12, 0.55, 0.55, 0.62, 0.62], "bonded_neighbours_Å": {"Zn131": "O126 1.94, F138 2.02, F143 2.04, C147 2.12, C145 2.13"}, "bonds_that_tie_it_to_the_surface_Å": {"Zn131": [1.94, 2.02, 2.04]}, "ligands'_bonds_to_metal_atoms_Å": ["CO: C145–Zn131 2.13", "CO: C147–Zn131 2.12"], "rise_from_its_starting_place_Å": 1.36, "bader_charges_e": {"Zn131": 1.36, "C145": 1.21, "C147": 1.21, "sum over the ligands": 0.17}, "gap_eV": {"r²SCAN+rVV10": 1.83, "HSE06-D3(BJ)": 3.13}, "band_edges_from_the_vacuum_eV": {"r²SCAN+rVV10": {"highest_filled": -6.49, "lowest_empty": -4.66}, "HSE06-D3(BJ)": {"highest_filled": -7.36, "lowest_empty": -4.23}}, "dipole_e_Å": 1.07, "positions_Å": "O126 -0.74 10.16 17.09; Zn131 0.09 10.00 18.83; F138 2.11 9.94 18.74; F143 0.38 8.05 18.30; C145 -1.12 9.04 20.30; O146 -1.65 8.35 21.01; C147 0.40 11.85 19.80; O148 0.70 12.78 20.36"}, {"state": "CO", "formula": "CO", "bader_charges_e": {"C1": 1.21}}, {"state": "the surface without its Zn atom and 2 F", "formula": "Zn₆₃O₄₈F₃₀", "other_starts_relaxed_by_dft_lie_higher_by_eV": [0.12, 0.54, 0.57], "bonded_neighbours_Å": {"F141": "Zn113 2.04, Zn101 2.05, Zn132 2.16", "F122": "Zn110 1.92, Zn115 1.98", "Zn113": "O126 1.84, O97 1.94, F124 1.99, F141 2.04", "Zn112": "O127 1.84, O95 1.94, F124 1.99, F106 2.04", "Zn101": "O99 1.93, O79 1.94, O76 1.96, F141 2.05", "Zn135": "O128 1.86, O120 1.96, F139 1.93, F106 2.23", "Zn91": "O78 1.94, O96 1.94, O76 1.95, F106 2.04", "O117": "Zn90 1.93, Zn109 1.94, Zn132 1.97, Zn130 2.05"}, "gap_eV": {"r²SCAN+rVV10": 1.8, "HSE06-D3(BJ)": 3.09}, "dipole_e_Å": 0.03, "positions_Å": "Zn91 -0.54 4.08 14.19; Zn101 1.22 6.85 14.25; Zn112 -2.98 5.39 16.13; Zn113 -1.09 8.41 16.19; O117 2.30 10.07 16.04; F122 2.46 4.15 17.10; Zn135 -1.55 2.36 17.23; F141 0.70 7.43 16.14"}, {"state": "ZnF₂(CO)₂", "formula": "ZnC₂O₂F₂", "other_starts_relaxed_by_dft_lie_higher_by_eV": [0.0], "bonded_neighbours_Å": {"Zn1": "F2 1.77, F3 1.77, C4 2.29, C6 2.30"}, "bader_charges_e": {"Zn1": 1.36, "F2": -0.72, "F3": -0.72, "C4": 1.2, "C6": 1.2}, "homo_lumo_gap_eV": {"r²SCAN+rVV10": 4.75, "HSE06-D3(BJ)": 6.35}, "positions_Å": "Zn1 7.09 9.00 8.18; F2 6.91 10.38 7.09; F3 6.61 7.81 9.40; C4 9.03 10.03 8.84; O5 9.74 10.88 8.98; C6 7.82 7.18 6.98; O7 7.86 6.10 6.70"}, {"state": "ZnF₂", "formula": "ZnF₂", "bonded_neighbours_Å": {"Zn1": "F3 1.71, F2 1.71"}, "bader_charges_e": {"Zn1": 1.36, "F3": -0.68}}]}, "run_times": ["r²SCAN+rVV10 relaxation in our DFT code, with the learned potential PET-MAD choosing the steps, 20 runs (141 to 148 atoms): 41 to 286 s each on 16 vCPUs (AMD EPYC, AMD EPYC 9755, Intel Xeon, Intel Xeon 6975P-C).", "r²SCAN+rVV10 single point in our DFT code, with a search for lower electronic states, 20 runs (141 to 148 atoms): 67 to 431 s each on 16 vCPUs (AMD EPYC, AMD EPYC 9755, Intel Xeon, Intel Xeon 6975P-C).", "search for low forms with the learned potential PET-MAD and D3(BJ), 8 runs (141 to 148 atoms): 1,010 to 4,819 s each on 16 vCPUs (AMD EPYC, Intel Xeon).", "search for low forms with the learned potential PET-MAD and D3(BJ) (144 atoms): 1,918 s on 32 vCPUs (AMD EPYC).", "rev-vdW-DF2 single point in our DFT code, with a search for lower electronic states, 5 runs (141 to 148 atoms): 48 to 181 s each on 16 vCPUs (AMD EPYC, AMD EPYC 9755, Intel Xeon 6975P-C).", "RPBE single point in our DFT code, with a search for lower electronic states, 5 runs (141 to 148 atoms): 33 to 118 s each on 16 vCPUs (AMD EPYC, AMD EPYC 9755, AMD EPYC 9R45).", "HSE06-D3(BJ) single point in our DFT code, with a search for lower electronic states (144 atoms): 15 s on one H200.", "ωB97M-V single point in our DFT code, with a search for lower electronic states (144 atoms): 29 s on one H200.", "HSE06-D3(BJ) single point in our DFT code, with a search for lower electronic states (146 atoms): 18 s on one H100.", "ωB97M-V single point in our DFT code, with a search for lower electronic states (146 atoms): 38 s on one H100.", "HSE06-D3(BJ) single point in our DFT code, with a search for lower electronic states, 3 runs (141 to 148 atoms): 345 to 531 s each on 16 vCPUs (AMD EPYC, Intel Xeon).", "ωB97M-V single point in our DFT code, with a search for lower electronic states, 3 runs (141 to 148 atoms): 937 to 3,188 s each on 16 vCPUs (AMD EPYC, Intel Xeon).", "search for a molecule's low forms with the learned potential OrbMol-v2, 3 runs (3 to 7 atoms): 7 to 13 s each on 8 vCPUs (AMD EPYC, Intel Xeon).", "r²SCAN+rVV10 relaxation of a molecule in our DFT code, with the learned potential OrbMol-v2 choosing the steps, 4 runs (2 to 7 atoms): 11 to 45 s each on 16 vCPUs (AMD EPYC).", "r²SCAN+rVV10 single point of a molecule in our DFT code, with a search for lower electronic states, 4 runs (2 to 7 atoms): 30 to 36 s each on 8 vCPUs (AMD EPYC).", "rev-vdW-DF2 single point of a molecule in our DFT code, with a search for lower electronic states, 3 runs (2 to 7 atoms): 16 to 33 s each on 8 vCPUs (AMD EPYC, Intel Xeon).", "RPBE single point of a molecule in our DFT code, with a search for lower electronic states, 3 runs (2 to 7 atoms): 10 to 13 s each on 8 vCPUs (AMD EPYC).", "HSE06-D3(BJ) single point of a molecule in our DFT code, with a search for lower electronic states, 2 runs (2 to 3 atoms): 18 to 22 s each on 8 vCPUs (AMD EPYC).", "ωB97M-V single point of a molecule in our DFT code, with a search for lower electronic states, 2 runs (2 to 3 atoms): 60 to 92 s each on 8 vCPUs (AMD EPYC).", "HSE06-D3(BJ) single point of a molecule in our DFT code, with a search for lower electronic states (7 atoms): 9 s on one H200.", "ωB97M-V single point of a molecule in our DFT code, with a search for lower electronic states (7 atoms): 13 s on one H200."]}